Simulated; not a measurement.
{"formula": "KCu2Cl4", "space_group": "Fddd", "property": "relaxed structure and formation energy", "method": {"name": "r²SCAN+U+rVV10 (U = 3 eV on Cu)", "program": "dft", "known_error": "On oxides, oxysalts and halides of mono- and divalent Cu in our tests, each left out of the fit of its elements' energies, it missed measured formation enthalpies by 0.02 eV per atom on average. Its competing phases and elements may have used any of our builds. Put on one zero, their energies agreed within 0.13 meV per atom in nine of ten, but about one magnetic run in fifty ended in another state."}, "notes": ["A learned potential took the relaxation's first steps, and DFT finished it. No distortion of lower symmetry was looked for, except any that an order of spins or orbitals brings, so the crystal may be unstable against one.", "The hull is built from a list of measured and predicted phases of these elements, in the same method. Most of those were relaxed by a learned potential and then loosely by DFT, which in a few left the potential's cell as it was.", "The energies of the metals with a U, and of O₂, F₂ and Cl₂, each have a shift that is fitted to measured formation enthalpies.", "The states at the Fermi level are averaged over about 0.1 eV.", "The formation energy is relative to bcc K, Cu's fitted energy and Cl₂'s fitted energy.", "r²SCAN+U+rVV10 can choose the wrong magnetic order, or give one to a crystal that really has none."], "caution": "Some of these results are doubtful; see the notes after them.", "values": {"formation_energy_eV_per_atom": -1.11, "energy_above_hull_meV_per_atom": 76, "band_gap_eV": 0.0, "states_at_fermi_level_per_eV_per_atom": 0.75, "unenhanced_sommerfeld_coefficient_mJ_per_K2_per_mol_of_atoms": 1.78, "density_g_per_cm3": 3.08, "volume_Å3_per_atom": 23.72, "magnetic_order": "ferromagnetic", "kind_of_order_is_decided_in_this_method": false, "net_moment_μB_per_formula_unit": 1.0, "dimensions_of_bonding": 3, "is_polar": false, "nearest_neighbours_Å": {"Cu–Cl": 2.34, "K–Cl": 3.0}, "neighbours": {"K": "8 Cl (4 at 3.00 and 4 at 3.30 Å)", "Cu": "4 Cl (2 at 2.34 and 2 at 2.35 Å) [CuCl₄ square, angles 85 to 95°]", "Cl": "2 Cu at 2.34 and 2.35 Å (91° apart) and 2 K at 3.00 and 3.30 Å"}, "shortest_distances_of_other_pairs_Å": {"Cu–Cu": 3.35, "K–Cu": 3.83}, "lowest_mixture_of_other_formulas": [{"formula": "KCuCl3", "space_group": "P2_1/c", "share_of_atoms": 0.714, "formation_energy_eV_per_atom": -1.373, "structure_is_from": "the Materials Project"}, {"formula": "CuCl", "space_group": "F-43m", "share_of_atoms": 0.286, "formation_energy_eV_per_atom": -0.718, "structure_is_from": "the Materials Project"}], "energy_above_that_mixture_meV_per_atom": 76}, "structure": {"origin_choice": 2, "cell": {"a": 8.094, "b": 10.684, "c": 15.358}, "sites": [["K", "8a", 0.125, 0.125, 0.125], ["Cu", "16d", 0.5, 0.5, 0.5], ["Cl", "32h", 0.0314, 0.2861, 0.9732]], "relaxed_in": "r²SCAN+U+rVV10 (U = 3 eV on Cu)", "before_relaxation": {"source": "a calculated one from the Alexandria database", "space_group": "Fddd", "origin_choice": 2, "cell": {"a": 8.308, "b": 10.952, "c": 16.923}, "sites": [["K", "8a", 0.125, 0.125, 0.125], ["Cu", "16d", 0.5, 0.5, 0.5], ["Cl", "32h", 0.0338, 0.2947, 0.9837]]}}, "notes_on_the_results": {"notes": ["Through its 4 Cl, Cu shares edges with 2 Cu. That count leaves out K.", "No other structure of this formula was found to lie lower.", "The magnetic order is undecided, since the lowest states are too close to rank with confidence.", "Occupations of the d shells' natural orbitals, out of 1 for each spin, with U = 3 eV on Cu: Cu, majority 1.00 × 3, 0.99 × 2 and minority 1.00 × 3, 0.99, 0.71.", "The electrons with a U may settle in several states, and this is the lowest that a search found in this cell.", "The crystal comes out as a metal with its U, which suits insulators: a U favours moments, and an order of charges or orbitals that would open a gap can be missed."]}, "run_times": {"relaxation_and_ground_state": ["The learned potential PET-MAD, first guess at the structure, which DFT may not use (14 atoms): 19 s on 4 vCPUs (Intel Xeon).", "r²SCAN+U+rVV10 single point, 5 runs (14 atoms): from 12 s (16 k-points, spin-polarised, light settings) to 28 s (32 k-points, spin-polarised) on 4 vCPUs (Intel Xeon), summing to 1.7 min.", "r²SCAN+U+rVV10 single point, 21 runs (spin-polarised): from 4 s (14 atoms, 72 k-points, light settings) to 89 s (28 atoms, 144 k-points) on 16 vCPUs, summing to 8.8 min.", "r²SCAN+U+rVV10 search for the lowest filling of the orbitals, 2 runs (14 atoms, 9 k-points, spin-polarised, light settings): 34 s to 2.4 min each on 4 vCPUs (Intel Xeon).", "r²SCAN+U+rVV10 relaxation (14 atoms, 128 k-points, spin-polarised, 7 steps): 53 s on 16 vCPUs (Intel Xeon).", "r²SCAN+U+rVV10 single point with band energies, 2 runs (14 atoms, 288 k-points, spin-polarised): 32 s (bands at 11 k-points) and 42 s (bands at 111 k-points) on 16 vCPUs (Intel Xeon).", "Together these used 3.3 vCPU-hours."]}}